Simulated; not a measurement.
{"property": "core-level binding energies and their shifts (XPS)", "surface": "bare Al(111)", "species": "RuO4 (ruthenium tetroxide), adsorbed whole. 3 of its O are each bonded to 1 Al of the surface.", "structure_from": "r²SCAN+rVV10 in our DFT code relaxed it, after a search with a learned potential. It's the lowest structure found in which the adsorbate stays whole, but the search also met a lower product of a reaction. In that functional it lies at -5.31 eV from the clean slab and the free adsorbate.", "series": ["Core levels after adsorption of compounds of Ru on bare Al(111), changing the ligands", "Core levels after adsorption of RuO4 on the close-packed faces of bare metals, changing the metal"], "slab": "The slab was cut from the bulk crystal, with 4 atomic layers. The lowest 2 are held at the bulk's places. Here its cell has 64 Al, Ru and 4 O in all, on 1.10 nm², which makes 0.91 of the added species per nm².", "definition": "A binding energy is the energy that takes one electron out of that atom's core shell, with the other electrons relaxed and the nuclei held, as in the main line of an X-ray photoelectron spectrum (XPS). It counts from the Fermi level. For a shift from a gas, the clean face's work function is added. A shift is this line less the other, so that a positive one is a higher binding energy. Its initial-state part is the change in the depth of the shell's Kohn–Sham level without a hole, and its final-state part is the rest, which is negative where the hole is better screened. Satellites, multiplets and vibrations are left out.", "method": "Plane-wave PAW DFT in VASP 6.6.1, in r²SCAN, RPBE and PBEsol, all on that one structure, with a cutoff of 450 eV, real-space projectors, Gaussian smearing of 0.15 eV, a Γ-centred 3×3 mesh, and the Coulomb kernel cut off across the vacuum. The PAW files are Al_GW, Ru and O. Each energy is the difference of two self-consistent total energies, with and without the hole (ΔSCF). The hole is spherical and has no spin, and the rest of the core is frozen. The runs are spin-polarised, with a free moment. The electron goes to the Fermi level. Our own classical correction, for a charge and its mirror image with the calculated dipole, takes out the repulsion of the hole's periodic images. Charges are Bader's, from critic2, and count the hole's own. They're only a rough guide to a shift, since a hole makes its atom's basin swell, and the border between two atoms of one element moves easily. So a species' gain of Bader electrons overstates what the hole draws from the slab, most of all where its atom is bonded to the surface. A bond here is a distance within about 0.4 Å of the sum of two covalent radii.", "scale": "The calculation gives only differences, so each functional is made to match one measured line of each element, which no shift depends on: Ru 3d5/2 at 280 eV from the Fermi level in ruthenium (as given by the X-Ray Data Booklet); O 1s at 539.9 eV in H2O gas (as given by Ozaki et al., 2016); Al 2p3/2 at 72.7 eV from the Fermi level in aluminium (as given by Preobrajenski et al., 2021).", "known_errors": "Our lab check was on faces of metals, clean and with atoms or small molecules. r²SCAN missed 19 measured shifts of the substrate's own top atoms by 0.07 eV on average, or 20% of their mean size (RPBE by 0.06 eV and PBEsol by 0.06 eV), and by 0.1 at most, and had the right sign in 15 of the 15 of 0.2 eV or more. It missed 34 binding energies by 0.20 eV on average, or 0.05% (RPBE by 0.26 eV and PBEsol by 0.27 eV), and by 0.7 at most. In a change of those from one species or surface to another it missed by 0.29 eV, or 23% of the changes' mean size. That met our own marks. It had no case like this one, with such a species on this sort of substrate, so these values' errors may be larger. A transition metal's own line in a compound is less sure: r²SCAN missed 6 measured shifts of Ti, Cr, Fe and Co between gases by 0.45 eV on average, or 18% (HSE06 by 0.30 eV). The scale of Ru is set in a metallic crystal, and carries over to other materials less well. On such scales r²SCAN's binding energies of gases were off from measurements by -0.1 to +0.1 eV for Sn, -1.2 to -0.3 eV for Ti, -1.1 to -0.3 eV for Cr, +0.3 to +0.4 eV for Fe and +0.2 to +0.9 eV for Co (at most 0.3%), and no other element was tested. A distance between such a line and another element's has that error too, and shifts between like compounds should be surer. On the molecules by which we chose the PAW files, r²SCAN's shifts differed on average from those of all-electron PySCF, whose whole core relaxes, by 0.34 eV for Ru (5%; 3 molecules; 0.07 eV in the final-state part alone), 0.03 eV for O (2%; 8 molecules; 0.05 eV in the final-state part alone) and 0.15 eV for Al (6%; 6 molecules; 0.09 eV in the final-state part alone). In tests on Al, Cu or Ru, a line moved by 0.02 eV on average and 0.07 at most with the holes twice as far apart, at the same coverage (6 holes, in PBEsol); by 0.01 eV on average and 0.02 at most with a finer k-mesh (6 holes, in PBEsol); by 0.04 eV on average and 0.14 at most with a cutoff of 600 eV and exact projectors (6 holes, in r²SCAN). At the top of a tall species the holes' distance moved one by 0.11 eV. No thicker slab of a metal was tested. No shift of a surface species from a free molecule was checked against measurements, and such a one also has the error of the face's vacuum level. The lines are for this coverage, and include the field of the species in the other cells. In three PBEsol tests outside metals, a quarter of the coverage moved a line by 0.14 to 0.37 eV, or 14 to 27% of the species' change to the vacuum level. A line also depends on its structure: bonds 0.02 Å shorter moved one molecule's Hf 4f by 0.22 eV.", "substrate": {"about": "Its own lines are of a hole in a supercell of 64 atoms of the bulk crystal, at the slab's calculated lattice. The scales' crystals have lattices of their own, so even a pure metal's line can differ a little from the one that sets its scale.", "binding_energy_eV": {"Al 2p3/2": {"r²SCAN": 72.65, "RPBE": 72.64, "PBEsol": 72.64}}, "clean_face's_work_function_eV": {"r²SCAN": 4.07, "RPBE": 3.97, "PBEsol": 4.1}, "work_function_with_the_species_in_r²SCAN_eV": 5.08}, "lines": [{"line": "Ru 3d5/2", "atom": "Ru1", "which_is": "Ru in RuO4, bonded to 4 O", "atoms_like_it_with_itself": 1, "bond_lengths_ang": {"O": [1.66, 1.86, 1.87, 1.87]}, "height_over_the_clean_face's_outermost_heavy_atom_ang": 3.0, "binding_energy_eV": {"r²SCAN": 282.0, "RPBE": 281.83, "PBEsol": 281.78}, "shifts": [{"from": "free RuO4's Ru bonded to 4 O", "eV": {"r²SCAN": -9.59, "RPBE": -9.09, "PBEsol": -8.97}, "initial-state_part_in_r²SCAN_eV": -5.38, "final-state_part_in_r²SCAN_eV": -4.21}], "in_r²SCAN": {"bader_charge_without_and_with_the_hole_e": [1.8, 1.37], "species'_gain_of_bader_electrons_with_the_hole": 1.08, "correction_for_the_hole's_images_already_included_eV": 0.0}}, {"line": "O 1s", "atom": "O2", "which_is": "O in RuO4, bonded to Ru, and to Al of the surface", "atoms_like_it_with_itself": 3, "bond_lengths_ang": {"Ru": [1.87], "surface Al": [1.74]}, "height_over_the_clean_face's_outermost_heavy_atom_ang": 2.0, "binding_energy_eV": {"r²SCAN": 529.37, "RPBE": 529.49, "PBEsol": 529.74}, "shifts": [{"from": "free RuO4's O bonded to Ru", "eV": {"r²SCAN": -5.88, "RPBE": -5.7, "PBEsol": -5.58}, "initial-state_part_in_r²SCAN_eV": -2.99, "final-state_part_in_r²SCAN_eV": -2.89}], "in_r²SCAN": {"bader_charge_without_and_with_the_hole_e": [-1.2, -0.8], "species'_gain_of_bader_electrons_with_the_hole": 0.72, "range_of_the_like_atoms'_initial-state_shifts_from_this_one_eV": [-0.01, 0.11], "correction_for_the_hole's_images_already_included_eV": 0.0}}, {"line": "O 1s", "atom": "O3", "which_is": "O in RuO4, bonded to Ru", "atoms_like_it_with_itself": 1, "bond_lengths_ang": {"Ru": [1.66]}, "height_over_the_clean_face's_outermost_heavy_atom_ang": 4.6, "doubt": "The hole draws much of an electron from the slab, although it lies over 4 Å above the surface. That state may be weak in a spectrum, whose main line would then lie higher.", "binding_energy_eV": {"r²SCAN": 529.61, "RPBE": 529.79, "PBEsol": 529.98}, "shifts": [{"from": "free RuO4's O bonded to Ru", "eV": {"r²SCAN": -5.64, "RPBE": -5.4, "PBEsol": -5.34}, "initial-state_part_in_r²SCAN_eV": -2.3, "final-state_part_in_r²SCAN_eV": -3.34}], "in_r²SCAN": {"bader_charge_without_and_with_the_hole_e": [-0.66, -0.51], "species'_gain_of_bader_electrons_with_the_hole": 0.89, "correction_for_the_hole's_images_already_included_eV": -0.01}}, {"line": "Al 2p3/2", "atom": "Al4", "which_is": "surface Al bonded to 7 Al, and to O of the species", "atoms_like_it_with_itself": 1, "bond_lengths_ang": {"Al": "2.77 to 2.97", "species O": [1.76]}, "height_over_the_clean_face's_outermost_heavy_atom_ang": 0.3, "binding_energy_eV": {"r²SCAN": 72.73, "RPBE": 72.78, "PBEsol": 72.77}, "shifts": [{"from": "the substrate's own line", "eV": {"r²SCAN": 0.08, "RPBE": 0.13, "PBEsol": 0.13}, "initial-state_part_in_r²SCAN_eV": -0.13, "final-state_part_in_r²SCAN_eV": 0.21}], "in_r²SCAN": {"bader_charge_without_and_with_the_hole_e": [0.87, -0.31], "correction_for_the_hole's_images_already_included_eV": 0.0}}, {"line": "Al 2p3/2", "atom": "Al5", "which_is": "surface Al bonded to 8 Al, and to O of the species", "atoms_like_it_with_itself": 2, "bond_lengths_ang": {"Al": "2.76 to 3.00", "species O": [1.74]}, "height_over_the_clean_face's_outermost_heavy_atom_ang": 0.2, "binding_energy_eV": {"r²SCAN": 72.68, "RPBE": 72.74, "PBEsol": 72.73}, "shifts": [{"from": "the substrate's own line", "eV": {"r²SCAN": 0.03, "RPBE": 0.09, "PBEsol": 0.09}, "initial-state_part_in_r²SCAN_eV": -0.19, "final-state_part_in_r²SCAN_eV": 0.22}], "in_r²SCAN": {"bader_charge_without_and_with_the_hole_e": [0.9, -0.31], "correction_for_the_hole's_images_already_included_eV": 0.0}}], "agreement_of_the_functionals": {"shifts_whose_sign_they_agree_on": 3, "shifts_whose_sign_they_disagree_on": 0, "other_shifts_within_0.1_eV_of_zero_in_one_or_more": 2, "their_mean_span": "0.27 eV, or 6% of the shifts' mean size"}, "clean_face's_top_atoms'_binding_energies_in_r²SCAN_eV": ["Al bonded to 9 Al, 0.0 Å deep: 72.58", "Al bonded to 12 Al, 2.3 Å deep: 72.63"], "structure": {"about": "In Å, with z along the outward normal. The atoms with lines are numbered, and the rest of the species and the slab's nearest atoms follow.", "cell_ang": [[11.281, 0.0, 0.0], [-5.641, 9.77, 0.0], [0.0, 0.0, 22.0]], "atoms": ["Ru1 0.00 0.00 0.00", "O2 -0.02 1.57 -1.02", "O3 -0.14 0.07 1.65", "Al4 1.49 -0.85 -2.73", "Al5 -1.54 -0.84 -2.76", "O -1.35 -0.80 -1.02", "O 1.38 -0.78 -0.97", "Al -0.04 1.76 -2.75", "Al -4.29 -0.80 -2.99", "Al 2.82 -3.27 -3.00", "Al 4.24 -0.80 -3.00", "Al -2.87 -3.26 -3.00", "Al -0.02 0.01 -5.03", "Al 2.83 1.67 -3.01", "Al -2.90 1.68 -3.00", "Al -0.02 -3.28 -3.01", "Al -2.82 0.02 -5.26", "Al -1.42 -2.39 -5.26", "Al 1.39 -2.40 -5.27", "Al 2.78 0.00 -5.27", "Al -4.25 -5.65 -3.00", "Al 4.19 -5.65 -2.99"]}, "run_times": ["the ground state of a slab in VASP, in PBEsol and then RPBE and then r²SCAN (69 atoms): 1,302 s on 16 vCPUs (Intel Xeon).", "a core hole of a slab in VASP, in PBEsol and then RPBE and then r²SCAN, 5 runs (69 atoms): 1,355 to 1,585 s each on 16 vCPUs (AMD EPYC, Intel Xeon)."]}